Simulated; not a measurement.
{"title": "Ligand's substitution by a radical, on α-cristobalite SiO₂(101) with 4.9 single silanols per nm²: first AlMe₂(OiPr) monomer binds at O–H and loses Me as CH₄; and in this step the radical OH replaces the grafted group's Me, which leaves as a radical", "sort": "ligand's substitution by a radical", "process": "Steps of this sort occur in a plasma's half-cycle of atomic layer deposition. These molecules and this surface are one of many combinations that were calculated for comparison, and need not be a working process.", "equation": "O–AlMe(OiPr)* + OH → O–Al(OH)(OiPr)* + Me", "notation": "A star marks what is bound to the surface. The atoms before a grafted atom count the surface's hydrogens that its ligands have taken, and it may be bonded to more. Me is methyl and OiPr is isopropoxo.", "surface": "α-cristobalite SiO₂(101) with 4.9 single silanols per nm², carrying the product of O–H* + AlMe₂(OiPr) → O–AlMe(OiPr)* + CH₄. Its Al atom is bonded to one O and one OH of the face's own", "molecules": ["AlMe₂(OiPr), isopropoxodimethylaluminium (DMAI)", "OH, hydroxyl radical"], "series": [{"series": "on several surfaces: first AlMe₂(OiPr) monomer binds at X–H and loses Me as CH₄; and in this step the radical OH replaces the grafted group's Me, which leaves as a radical", "what_changes": "the surface", "here": "α-cristobalite SiO₂(101) with 4.9 single silanols per nm²"}, {"series": "on α-cristobalite SiO₂(101) with 4.9 single silanols per nm²: first a precursor of Al binds at O–H and loses Me as CH₄; and in this step the radical OH replaces the grafted group's Me, which leaves as a radical", "what_changes": "the rest of the precursor", "here": "AlMe₂(OiPr) monomer"}, {"series": "on α-cristobalite SiO₂(101) with 4.9 single silanols per nm²: first AlMe₂(OiPr) monomer binds at O–H and loses Me as CH₄; and in this step the radical R replaces the grafted group's Me, which leaves as a radical", "what_changes": "the radical R", "here": "OH"}], "method": {"slab": "The slab was cut from the bulk crystal, with two sheets of tetrahedra. Its lowest layers are held at the bulk's places, and their cut bonds are capped with H. Its top was annealed with the learned potential PET-MAD-S 1.6, and r²SCAN+rVV10 then chose among several forms. The cell has r²SCAN+rVV10's own lattice constants. For this record DFT relaxed all but the 40 held atoms of the slab's 127 (AlSi₃₂C₄H₂₅O₆₅), in a periodic cell of 12.86 by 12.86 Å at 99° (1.63 nm²) that is 25 Å high.", "dft": "Plane-wave PAW DFT in our DFT code, with a cutoff of 540 eV (around which the plane waves fade out), the Γ point alone, Gaussian smearing of 0.01 eV and a dipole correction. Each gas is one molecule in a box, at the same cutoff. Structures were converged on r²SCAN+rVV10's own forces, to 0.03 eV/Å unless a doubt says otherwise, by our optimiser, in which a learned potential only chooses the next point. Each energy is then a single point with a search for lower electronic states, magnetic ones included. The values in HSE06-D3(BJ), rev-vdW-DF2, RPBE and ωB97M-V are such single points on r²SCAN+rVV10's structures, and not those methods' own minima or saddles. RPBE has no dispersion term, so can put a state that dispersion binds, as it does a large adsorbed molecule, far too high.", "search": "Paths were searched with the potential PET-MAD (PET-MAD-S 1.6, learned from r²SCAN without spin), with D3(BJ) added. From 1 choice of reacting atoms it relaxed 212 poses with the bonds half made, tried to climb from 24 of them to saddles, and drove the bonds from 52 other starts, and found 12 paths, repeats included. 2 of the lowest paths were then tried in DFT. The record gives one that runs downhill from the gas if there is one, and otherwise the lowest, preferring those without side reactions. Each saddle has a negative curvature in DFT, and was followed down on both sides. A lower path, or another reaction altogether, may exist. Any barrier between the gas and the path's start wasn't searched for in DFT.", "clusters": "A value “on a cluster” is the slab's in ωB97M-V, plus the named method's less ωB97M-V's on CH10AlO4Si, which is cut from each structure around the reacting atoms, with H on its 5 cut bonds. A gas is its own cluster. Those runs are our DFT code's, all-electron and scalar-relativistic, with the functionals in x2c-TZVPPall with added diffuse functions, and with no counterpoise correction. CCSD(T) is on restricted Hartree–Fock orbitals, with a frozen core and frozen natural orbitals, in x2c-TZVPPall, and MP2 adds the step to x2c-QZVPPall with diffuse functions, without extrapolating. Whatever the cluster leaves out, such as most of a molecule's binding by dispersion, stays the hybrid's. As a test of the cut, the change from r²SCAN+rVV10 to ωB97M-V in the barrier differs by 0.02 eV between cluster and slab, or 6% of that value.", "zero_point_terms": "They are harmonic, from the vibrations of 11 atoms at and around the reacting bonds, with all the others held. Each is for r²SCAN+rVV10's own states, and needn't suit a method whose value is between others.", "warnings": "The optimiser's points go through the program's interface for dynamics, which can warn of a trajectory's energy whenever the search jumps to an unrelated structure. A real change of electronic state at a given structure shows against its single point, and is then listed as a doubt."}, "known_errors": ["This sort of step hasn't been checked against measurements. Where 17 of our saddles' energies from the gas were set against experiments, mostly for small molecules on silicon and metals, r²SCAN+rVV10 was off by 0.38 eV on average (70% of their mean size), and too low in 16. On the same structures the error was 0.30 eV (55%) in rev-vdW-DF2, 0.28 eV (51%) in RPBE.", "In 97 random steps of this kind, searched with one potential, a second search with twice the tries found a path more than 0.1 eV lower, or one with no barrier, in 16, where barriers averaged 0.9 eV. Three slower ones hadn't ended, and neither search can find a mechanism that wasn't among its routes.", "On our structures, mostly of non-metals, VASP's single points repeated 133 of r²SCAN+rVV10's barriers to 0.008 eV on average (1% of their mean size), and 159 reaction energies to 0.012 eV (1%). A finer k-mesh moved such values by under 0.01 eV on average (under 1%), and by 0.17 eV at most.", "Energies are electronic ones, extrapolated to no smearing, with no zero-point, thermal or entropy terms and no spin–orbit coupling. They hold for this slab and coverage, and the slab's size wasn't varied for this case."], "doubts": ["Some of these results are doubtful; see the notes after them."], "reacting_bonds": {"site_and_mechanism": "at the grafted Al", "bonds_to_form": ["Al112–O128"], "bonds_to_break": ["Al112–C113"]}, "outcome": "One saddle was found on the path.", "values": [{"quantity": "barrier", "definition": "The energy of the saddle less that of the adsorbed complex. The path itself starts 0.22 eV above the latter, and no barrier between those two was calculated.", "eV": {"r²SCAN+rVV10": 0.37, "CCSD(T) on a cluster": 0.34, "HSE06-D3(BJ)": 0.4, "rev-vdW-DF2": 0.37, "RPBE": 0.53, "ωB97M-V": 0.3}, "agreement": "The slab's 4 methods with dispersion span 0.10 eV, or 27% of r²SCAN+rVV10's value.", "zero_point_term_to_add_eV": {"r²SCAN+rVV10": 0.0}}, {"quantity": "saddle's energy from the gas", "definition": "The energy of the saddle less that of the reactants apart. It's negative where the saddle lies below the gas's level.", "eV": {"r²SCAN+rVV10": -1.49, "CCSD(T) on a cluster": -1.3, "HSE06-D3(BJ)": -1.25, "rev-vdW-DF2": -1.5, "RPBE": -1.05, "ωB97M-V": -1.29}, "agreement": "The slab's 4 methods with dispersion agree on the sign, and span 0.25 eV, or 17% of r²SCAN+rVV10's value. RPBE, without dispersion, has the same sign as r²SCAN+rVV10.", "zero_point_term_to_add_eV": {"r²SCAN+rVV10": 0.08}}, {"quantity": "reverse barrier", "definition": "The energy of the saddle less that of the path's end.", "eV": {"r²SCAN+rVV10": 0.92, "CCSD(T) on a cluster": 1.02, "HSE06-D3(BJ)": 0.99, "rev-vdW-DF2": 0.85, "RPBE": 0.93, "ωB97M-V": 0.94}, "agreement": "The slab's 4 methods with dispersion span 0.14 eV, or 15% of r²SCAN+rVV10's value.", "zero_point_term_to_add_eV": {"r²SCAN+rVV10": 0.03}}, {"quantity": "adsorption energy, with the surface already a radical", "definition": "The energy of the adsorbed complex less that of the reactants apart. In that state the surface already has unpaired spins, so the gas isn't merely adsorbed. Only places near the reacting sites were searched.", "eV": {"r²SCAN+rVV10": -1.85, "CCSD(T) on a cluster": -1.64, "HSE06-D3(BJ)": -1.64, "rev-vdW-DF2": -1.87, "RPBE": -1.59, "ωB97M-V": -1.59}, "agreement": "The slab's 4 methods with dispersion agree on the sign, and span 0.28 eV, or 15% of r²SCAN+rVV10's value. RPBE, without dispersion, has the same sign as r²SCAN+rVV10.", "zero_point_term_to_add_eV": {"r²SCAN+rVV10": 0.08}}, {"quantity": "reaction energy", "definition": "The energy of the products apart less that of the reactants apart. It's negative where the step releases energy. The surface after was relaxed from this path's end, and may not be in its lowest form.", "eV": {"r²SCAN+rVV10": -2.08, "CCSD(T) on a cluster": -2.04, "HSE06-D3(BJ)": -1.89, "rev-vdW-DF2": -2.03, "RPBE": -1.92, "ωB97M-V": -1.94}, "agreement": "The slab's 4 methods with dispersion agree on the sign, and span 0.19 eV, or 9% of r²SCAN+rVV10's value. RPBE, without dispersion, has the same sign as r²SCAN+rVV10.", "zero_point_term_to_add_eV": {"r²SCAN+rVV10": -0.02}}, {"quantity": "reaction energy before anything leaves", "definition": "The energy of the path's end less that of the reactants apart.", "eV": {"r²SCAN+rVV10": -2.41, "CCSD(T) on a cluster": -2.32, "HSE06-D3(BJ)": -2.23, "rev-vdW-DF2": -2.35, "RPBE": -1.99, "ωB97M-V": -2.23}, "agreement": "The slab's 4 methods with dispersion agree on the sign, and span 0.18 eV, or 7% of r²SCAN+rVV10's value. RPBE, without dispersion, has the same sign as r²SCAN+rVV10.", "zero_point_term_to_add_eV": {"r²SCAN+rVV10": 0.04}}, {"quantity": "desorption energy of what leaves", "definition": "The energy of the products apart less that of the path's end. It includes the surface's relaxation afterwards, and no barrier to it was searched for.", "eV": {"r²SCAN+rVV10": 0.32, "CCSD(T) on a cluster": 0.28, "HSE06-D3(BJ)": 0.34, "rev-vdW-DF2": 0.32, "RPBE": 0.06, "ωB97M-V": 0.29}, "agreement": "The slab's 4 methods with dispersion agree on the sign, and span 0.05 eV, or 16% of r²SCAN+rVV10's value. RPBE, without dispersion, has the same sign as r²SCAN+rVV10.", "zero_point_term_to_add_eV": {"r²SCAN+rVV10": -0.06}}], "rate_constants": {"about": "log₁₀ of rates in s⁻¹ over one saddle at one site, by harmonic transition-state theory. Each takes its method's energies, and r²SCAN+rVV10's quantum vibrations of the atoms that the zero-point terms cover, with those under 50 cm⁻¹ raised to that. The spread is that of the methods with dispersion. It isn't the whole error, since tunnelling, other paths, anharmonic motion and the other atoms' entropy are left out. None is given where a barrier is too low for the theory, or from a molecule that the method binds by under 3kT. They haven't been checked against measurements, and aren't rates of growth or etching.", "tables": [{"of": "From the adsorbed complex over the saddle. The molecule can desorb instead, so this doesn't rank gases by how readily they react.", "rates": [{"celsius": 100, "log10_per_second": {"r²SCAN+rVV10": 7.5, "CCSD(T) on a cluster": 7.8, "HSE06-D3(BJ)": 7.1, "rev-vdW-DF2": 7.4, "RPBE": 5.3, "ωB97M-V": 8.4}, "spread_in_decades": 1.3}, {"celsius": 200, "log10_per_second": {"r²SCAN+rVV10": 8.6, "CCSD(T) on a cluster": 8.9, "HSE06-D3(BJ)": 8.2, "rev-vdW-DF2": 8.5, "RPBE": 6.8, "ωB97M-V": 9.3}, "spread_in_decades": 1.1}, {"celsius": 300, "log10_per_second": {"r²SCAN+rVV10": 9.3, "CCSD(T) on a cluster": 9.5, "HSE06-D3(BJ)": 9.0, "rev-vdW-DF2": 9.2, "RPBE": 7.8, "ωB97M-V": 9.9}, "spread_in_decades": 0.9}, {"celsius": 400, "log10_per_second": {"r²SCAN+rVV10": 9.8, "CCSD(T) on a cluster": 10.0, "HSE06-D3(BJ)": 9.6, "rev-vdW-DF2": 9.7, "RPBE": 8.6, "ωB97M-V": 10.3}, "spread_in_decades": 0.7}]}, {"of": "Backwards from the path's end over the saddle. The molecule can desorb instead, so this doesn't rank gases by how readily they react.", "rates": [{"celsius": 100, "log10_per_second": {"r²SCAN+rVV10": -0.7, "CCSD(T) on a cluster": -2.1, "HSE06-D3(BJ)": -1.6, "rev-vdW-DF2": 0.2, "RPBE": null, "ωB97M-V": -1.0}, "spread_in_decades": 2.3}, {"celsius": 200, "log10_per_second": {"r²SCAN+rVV10": 2.0, "CCSD(T) on a cluster": 0.9, "HSE06-D3(BJ)": 1.3, "rev-vdW-DF2": 2.7, "RPBE": null, "ωB97M-V": 1.8}, "spread_in_decades": 1.8}, {"celsius": 300, "log10_per_second": {"r²SCAN+rVV10": 3.7, "CCSD(T) on a cluster": 2.8, "HSE06-D3(BJ)": 3.2, "rev-vdW-DF2": 4.4, "RPBE": null, "ωB97M-V": 3.6}, "spread_in_decades": 1.6}, {"celsius": 400, "log10_per_second": {"r²SCAN+rVV10": 5.0, "CCSD(T) on a cluster": 4.2, "HSE06-D3(BJ)": 4.5, "rev-vdW-DF2": 5.5, "RPBE": null, "ωB97M-V": 4.8}, "spread_in_decades": 1.3}]}]}, "notes": ["Where two minima follow each other on the path, the saddle between them wasn't located. They can differ in conformation or in bonding.", "A separate search over sites and conformers found no product of this equation alone that lies more than 0.05 eV below this path's.", "The first search's path had its top at -1.49 eV from the reactants apart in r²SCAN+rVV10, and a saddle at which none of the step's bonds was clearly changing. So the search was repeated from another seed. That gave a path whose saddles and end reach -1.49 eV, and whose last energy, with any further reactions, is -2.08 eV. It was less sound or not clearly better, so this record gives the first. The first's last energy is -2.08 eV."], "states": {"about": "All of these are r²SCAN+rVV10's, unless a key names another method. An atom's number is its place in the cell, and a bonded neighbour is any atom within about 1.3 times the sum of the covalent radii, which at a saddle can be a mere contact. Energies count from the surface before the step, with any arriving gas far away. An imaginary wavenumber is from DFT's curvature along a direction that the optimiser's model gave, so its size is a lower limit. Stiff vibrations are the harmonic ones above 1300 cm⁻¹, of the atoms around the reacting bonds alone. Atoms' moments are Hirshfeld's. A slab's gap and edges are those of the whole thin slab at its k-points, surface states and underside included, so they aren't the material's own. Where a molecule has no bound empty level, its LUMO is a state of its box. The dipole is the whole cell's, and is positive where its positive end is on top.", "in_order": [{"state": "the surface before the step", "is": "a minimum", "lengths_Å": {"Al112–C113": 1.94}, "stiff_vibrations_per_cm": [1450, 1453, 3014, 3078, 3086, 3659], "bonded_neighbours_Å": {"Al112": "O98 1.73, O120 1.74, O104 1.99, C113 1.94", "C113": "H115 1.09, H116 1.09, H114 1.09, Al112 1.94"}, "bader_charges_e": {"Al112": 2.52, "C113": -0.74}, "gap_eV": {"r²SCAN+rVV10": 5.28, "HSE06-D3(BJ)": 6.23}, "band_edges_from_the_vacuum_eV": {"r²SCAN+rVV10": {"highest_filled": -6.73, "lowest_empty": -1.45}, "HSE06-D3(BJ)": {"highest_filled": -7.49, "lowest_empty": -1.26}}, "dipole_e_Å": 0.06}, {"state": "the arriving gas", "is": "a molecule of HO", "stiff_vibrations_per_cm": [3717], "bonded_neighbours_Å": {"O128": "H129 0.97"}, "bader_charges_e": {"O128": -0.56}, "moments_muB": {"molecule": 1.0, "O128": 0.96}, "homo_lumo_gap_eV": {"r²SCAN+rVV10": 2.34, "HSE06-D3(BJ)": 4.1}}, {"state": "the adsorbed complex", "is": "a minimum off the path, the lowest that was found with the gas whole, which may lie at another site", "energy_eV": -1.85, "lengths_Å": {"O128–Al112": 1.71, "O128–H108": 1.7}, "stiff_vibrations_per_cm": [1396, 1400, 3082, 3247, 3261, 3389, 3790], "bonded_neighbours_Å": {"H108": "O104 0.98", "Al112": "O98 1.69, O120 1.71, O128 1.71, C113 2.32", "O128": "H129 0.96, Al112 1.71"}, "bader_charges_e": {"H108": 0.65, "Al112": 2.54, "O128": -1.44, "sum over the atoms from the gas": -0.81}, "moments_muB": {"cell": 1.0, "C113": 0.63}, "gap_eV": {"r²SCAN+rVV10": 2.12, "HSE06-D3(BJ)": 3.01}, "dipole_e_Å": 0.57, "other_bonds_since_the_reactants": "O104–Al112 parted"}, {"state": "the path's start", "is": "a minimum", "energy_eV": -1.64, "lengths_Å": {"Al112–O128": 1.7, "Al112–C113": 2.32}, "other_bonds_since_the_reactants": "O104–Al112 parted"}, {"state": "intermediate 1", "is": "a minimum", "energy_eV": -1.63, "lengths_Å": {"Al112–O128": 1.7, "Al112–C113": 2.33}, "other_bonds_since_the_reactants": "O104–Al112 parted"}, {"state": "the saddle", "is": "a saddle", "energy_eV": -1.49, "lengths_Å": {"Al112–O128": 1.71, "Al112–C113": 2.47}, "angles_deg": {"C113–Al112–O128": 80}, "imaginary_wavenumber_per_cm": 66, "stiff_vibrations_per_cm": [1399, 1422, 3095, 3257, 3276, 3759, 3919], "bonded_neighbours_Å": {"Al112": "O98 1.71, O128 1.71, O120 1.72, C113 2.47", "C113": "H114 1.08, H115 1.08, H116 1.08, Al112 2.47", "O128": "H129 0.96, Al112 1.71"}, "bader_charges_e": {"Al112": 2.56, "C113": -0.22, "O128": -1.38}, "moments_muB": {"cell": 1.0, "C113": 0.63, "O128": 0.13}, "gap_eV": {"r²SCAN+rVV10": 2.66, "HSE06-D3(BJ)": 3.52}, "dipole_e_Å": 0.19, "other_bonds_since_the_reactants": "O104–Al112 parted"}, {"state": "intermediate 2", "is": "a minimum", "energy_eV": -2.26, "lengths_Å": {"Al112–O128": 1.7, "Al112–C113": 4.27}, "stiff_vibrations_per_cm": [1390, 1393, 3112, 3287, 3295, 3716, 3812], "bonded_neighbours_Å": {"Al112": "O128 1.70, O98 1.72, O120 1.73, O104 1.95", "C113": "H114 1.08, H115 1.08, H116 1.08", "O128": "H129 0.96, Al112 1.70"}, "bader_charges_e": {"Al112": 2.59, "C113": -0.11, "O128": -1.46}, "moments_muB": {"cell": 1.0, "C113": 0.77}, "gap_eV": {"r²SCAN+rVV10": 3.56, "HSE06-D3(BJ)": 4.23}, "dipole_e_Å": -0.02}, {"state": "the path's end", "is": "a minimum", "energy_eV": -2.41, "lengths_Å": {"Al112–O128": 1.71, "Al112–C113": 4.04}, "stiff_vibrations_per_cm": [1412, 1417, 3076, 3249, 3265, 3270, 3926], "bonded_neighbours_Å": {"Al112": "O128 1.71, O98 1.72, O120 1.73, O104 1.93", "C113": "H114 1.08, H116 1.08, H115 1.08", "O128": "H129 0.96, Al112 1.71"}, "bader_charges_e": {"Al112": 2.59, "C113": -0.17, "O128": -1.44}, "moments_muB": {"cell": 1.0, "C113": 0.73}, "gap_eV": {"r²SCAN+rVV10": 3.36, "HSE06-D3(BJ)": 4.15}, "dipole_e_Å": 0.07}, {"state": "the surface after the step", "is": "a minimum", "lengths_Å": {"Al112–O128": 1.7}, "stiff_vibrations_per_cm": [3703, 3949], "bonded_neighbours_Å": {"Al112": "O128 1.70, O98 1.72, O120 1.73, O104 1.94", "O128": "H129 0.95, Al112 1.70"}, "bader_charges_e": {"Al112": 2.59, "O128": -1.44}, "gap_eV": {"r²SCAN+rVV10": 5.41, "HSE06-D3(BJ)": 6.43}, "band_edges_from_the_vacuum_eV": {"r²SCAN+rVV10": {"highest_filled": -6.91, "lowest_empty": -1.5}, "HSE06-D3(BJ)": {"highest_filled": -7.75, "lowest_empty": -1.32}}, "dipole_e_Å": 0.01}, {"state": "the leaving gas", "is": "a molecule of CH₃", "stiff_vibrations_per_cm": [1401, 1402, 3116, 3294, 3295], "bonded_neighbours_Å": {"C113": "H114 1.08, H116 1.08, H115 1.08"}, "bader_charges_e": {"C113": -0.1}, "moments_muB": {"molecule": 1.0, "C113": 0.82}, "homo_lumo_gap_eV": {"r²SCAN+rVV10": 3.84, "HSE06-D3(BJ)": 4.4}}]}, "structures": {"about": "Positions in Å of the reacting groups and the atoms that hold them, with the vacuum along +z. The slab is periodic in its plane, so two bonded atoms may be printed a cell apart. The minima and saddles are r²SCAN+rVV10's.", "the path's start": "O98 1.19 11.19 13.89; O104 4.90 11.47 14.16; Al112 1.57 11.73 15.45; C113 3.01 10.07 16.21; H114 2.91 9.43 15.35; H115 2.58 9.75 17.15; H116 3.82 10.79 16.22; O120 2.48 13.17 15.50; O128 0.46 11.48 16.72; H129 -0.26 10.85 16.65", "the saddle": "O98 1.39 11.26 13.88; O104 4.67 11.55 14.17; Al112 2.27 11.71 15.28; C113 3.15 9.43 15.58; H114 3.24 9.34 14.51; H115 2.37 8.86 16.06; H116 4.03 9.64 16.17; O120 2.77 13.36 15.26; O128 1.72 11.39 16.87; H129 1.25 10.59 17.12", "the path's end": "O98 1.65 11.24 13.84; O104 4.59 11.72 14.16; Al112 2.84 11.70 14.99; C113 6.61 10.70 16.02; H114 7.23 9.93 15.58; H115 5.70 10.44 16.54; H116 7.01 11.70 16.11; O120 2.62 13.37 15.41; O128 3.23 10.67 16.29; H129 2.90 9.77 16.36"}, "notes_on_the_results": {"doubts": ["In the adsorbed complex the surface's own atoms have moments of 0.9 μB in all, where they had almost none. So an electron has already passed, or a bond has opened, and any value that counts from that state isn't from the unreacted gas.", "One of the potential's lowest adsorbed complexes reacted as DFT relaxed it, by this step or another, so there may be a way with no barrier, or a deeper well before the saddle.", "At the saddle none of the step's own bonds is clearly forming or breaking: each is either well beyond a bond's length or little changed by the unstable mode, in which O128 moves most. So it's either a very loose saddle or that of another motion on the way, such as a group's turning. Values that rest on it are this path's, and a better path may lie lower."]}, "run_times": ["search for the lowest product with the learned potential PET-MAD and D3(BJ), 2 runs (129 to 132 atoms): 646 to 746 s each on 16 vCPUs (AMD EPYC).", "first guesses at the step's saddles with the learned potential PET-MAD and D3(BJ) (132 atoms): 565 s on 16 vCPUs (AMD EPYC).", "relaxations with a learned potential, and not DFT (127 atoms): 65 s on one shared H100.", "checks of the proposed structures with the learned potential PET-MAD and D3(BJ) (132 atoms): 47 s on 8 vCPUs (Intel Xeon).", "r²SCAN+rVV10 relaxation in our DFT code, with the learned potential PET-MAD choosing the steps, 17 runs (112 to 129 atoms): 32 to 1,286 s each on 16 vCPUs (AMD EPYC, Intel Xeon).", "r²SCAN+rVV10 single point in our DFT code, with a search for lower electronic states, 26 runs (112 to 129 atoms): 43 to 482 s each on 16 vCPUs (AMD EPYC, AMD EPYC 9755, Intel Xeon).", "r²SCAN+rVV10 relaxation of a molecule in our DFT code, with the learned potential PET-MAD choosing the steps, 4 runs (2 to 20 atoms): 30 to 59 s each on 8 vCPUs (AMD EPYC, Intel Xeon).", "r²SCAN+rVV10 single point of a molecule in our DFT code, with a search for lower electronic states, 4 runs (2 to 20 atoms): 20 to 38 s each on 8 vCPUs (AMD EPYC, AMD EPYC 9755, Intel Xeon).", "search for the step's paths with the learned potential PET-MAD and D3(BJ), 2 runs (129 atoms): 7,935 to 8,228 s each on 16 vCPUs (AMD EPYC, Intel Xeon).", "r²SCAN+rVV10 search for saddles and their ends in our DFT code, with the learned potential PET-MAD choosing the steps, 2 runs (129 atoms): 12,217 to 16,109 s each on 16 vCPUs (Intel Xeon).", "rev-vdW-DF2 single point of a molecule in our DFT code, with a search for lower electronic states, 3 runs (2 to 4 atoms): 19 to 29 s each on 8 vCPUs (AMD EPYC, Intel Xeon).", "RPBE single point of a molecule in our DFT code, with a search for lower electronic states, 3 runs (2 to 4 atoms): 9 to 18 s each on 8 vCPUs (AMD EPYC, Intel Xeon).", "HSE06-D3(BJ) single point of a molecule in our DFT code, with a search for lower electronic states, 3 runs (2 to 4 atoms): 11 to 21 s each on 8 vCPUs (AMD EPYC, AMD EPYC 9755, Intel Xeon).", "ωB97M-V single point of a molecule in our DFT code, with a search for lower electronic states, 3 runs (2 to 4 atoms): 33 to 69 s each on 8 vCPUs (AMD EPYC, AMD EPYC 9755, Intel Xeon).", "rev-vdW-DF2 single point in our DFT code, with a search for lower electronic states (127 atoms): 57 s on 16 vCPUs (AMD EPYC).", "RPBE single point in our DFT code, with a search for lower electronic states (127 atoms): 51 s on 16 vCPUs (AMD EPYC).", "HSE06-D3(BJ) single point in our DFT code, with a search for lower electronic states (127 atoms): 27 s on one H200.", "ωB97M-V single point in our DFT code, with a search for lower electronic states (127 atoms): 551 s on 16 vCPUs (AMD EPYC).", "rev-vdW-DF2 single points on 5 structures in our DFT code, with a search for lower electronic states, 2 runs (129 atoms): 277 to 735 s each on 16 vCPUs (AMD EPYC, Intel Xeon).", "RPBE single points on 5 structures in our DFT code, with a search for lower electronic states, 2 runs (129 atoms): 257 to 709 s each on 16 vCPUs (Intel Xeon).", "HSE06-D3(BJ) single points on 5 structures in our DFT code, with a search for lower electronic states, 2 runs (129 atoms): 73 to 81 s each on one H100.", "ωB97M-V single points on 5 structures in our DFT code, with a search for lower electronic states, 2 runs (129 atoms): 131 to 148 s each on one H100.", "r²SCAN+rVV10 force constants by finite differences in our DFT code, 10 runs (125 to 129 atoms): 464 to 2,053 s each on 16 vCPUs (AMD EPYC, AMD EPYC 9755, Intel Xeon, Intel Xeon 6975P-C).", "r²SCAN+rVV10 force constants by finite differences in our DFT code, 3 runs (2 to 4 atoms): 64 to 164 s each on 8 vCPUs (AMD EPYC, Intel Xeon).", "single points of a molecule or a capped cluster in HSE06-D3(BJ), ωB97M-V, r²SCAN+rVV10, in a triple-zeta basis, in our DFT code, 8 runs (2 to 17 atoms): 5 to 31 s each on 8 vCPUs (AMD EPYC, Intel Xeon).", "CCSD(T) of a molecule or a capped cluster in a triple-zeta basis, with MP2 in a quadruple-zeta one, in our DFT code, 6 runs (13 to 17 atoms): 22 to 220 s each on 16 vCPUs (AMD EPYC, Intel Xeon, Intel Xeon 6975P-C).", "CCSD(T) of a molecule or a capped cluster in a triple-zeta basis, with MP2 in a quadruple-zeta one, in our DFT code, 2 runs (2 to 4 atoms): 6 to 7 s each on 8 vCPUs (AMD EPYC, Intel Xeon)."]}